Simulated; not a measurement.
{"formula": "C10H12CoN2O8S2", "space_group": "C2/c", "property": "refractive index and optical absorption", "method": {"name": "r²SCAN+rVV10 by independent particles, moved to HSE06's gap, without excitons, local fields, phonons or spin–orbit coupling", "program": "dft", "known_error": "We have no test on magnets, and in our tests on 54 other crystals with direct gaps over 1.2 eV, it missed the refractive index measured below the gap by 3% on average."}, "notes": ["The onsets share the error of HSE06's gap. In our tests on 44 magnetic insulators of 3d metals, HSE06 missed the measured gap, mostly an edge of absorption, by 0.7 eV on average, and was usually too wide.", "Coordinates of k are in the reciprocal axes of the conventional cell.", "The remaining notes are on the crystal's structure and ground state.", "Without a U, the gap in r²SCAN+rVV10 of a compound with moments on an open d shell can be several times too narrow.", "r²SCAN+rVV10 can choose the wrong magnetic order, or give one to a crystal that really has none."], "caution": "Some of these results are doubtful; see the notes after them.", "structure": {"cell": {"a": 13.412, "b": 7.043, "c": 15.762, "beta": 107.84}, "sites": [["N", "8f", 0.0583, 0.1632, 0.3913], ["H", "8f", 0.038, 0.3548, 0.0731], ["H", "8f", 0.0459, 0.3128, 0.5903], ["H", "8f", 0.1054, 0.4765, 0.7757], ["H", "8f", 0.1512, 0.402, 0.2093], ["H", "8f", 0.2012, 0.0984, 0.6428], ["H", "8f", 0.2593, 0.0807, 0.0296], ["Co", "4e", 0, 0.1931, 0.25], ["C", "8f", 0.0278, 0.2599, 0.4524], ["C", "8f", 0.0758, 0.2376, 0.5433], ["C", "8f", 0.1376, 0.0413, 0.421], ["C", "8f", 0.1614, 0.1167, 0.5725], ["C", "8f", 0.1934, 0.0156, 0.5099], ["O", "8f", 0.099, 0.4061, 0.2411], ["O", "8f", 0.1165, 0.0084, 0.7535], ["O", "8f", 0.1119, 0.2864, 0.8456], ["O", "8f", 0.2231, 0.3762, 0.1381], ["S", "8f", 0.1635, 0.1072, 0.8388]], "relaxed_in": "r²SCAN+rVV10", "starting_structure": "a measured one from the Crystallography Open Database"}, "values": {"refractive_index_at_long_wavelengths": 1.64, "electronic_permittivity": 2.71, "refractive_index_at_589_nm": 1.67, "refractive_index_at_589_nm_by_polarisation": {"along b": 1.62, "along a": 1.63, "perpendicular to the ab plane": 1.74}, "birefringence_at_long_wavelengths": 0.106, "birefringence_at_589_nm": 0.115, "abbe_number": 46, "onset_of_direct_absorption_at_1_per_μm_eV": 4.14, "onset_above_band_gap_eV": 0.01, "onset_of_direct_absorption_at_10_per_μm_eV": 6.9, "direct_absorption_at_589_nm_per_μm": 0, "efficiency_of_an_ideal_solar_cell_0.5_μm_thick_by_direct_absorption_percent": 0.0}, "ground_state": {"method": "r²SCAN+rVV10", "program": "dft", "energy_above_hull_meV_per_atom": 225, "magnetic_order": "ferromagnetic", "kind_of_order_is_decided_in_this_method": false}, "notes_on_the_results": {"notes": ["Every transition is moved up by 2.42 eV, which makes the least direct gap 4.14 eV, as in HSE06. That is also its band gap.", "The transition across r²SCAN+rVV10's least direct gap, at a point near k = (1, 0.28, 0), is weak: its Kane energy 2|p|²/m is 0.01 eV, as a mean over polarisations. That is summed over the 2 transitions within about 0.03 eV of the lowest. The first transition at that point whose mean Kane energy is 1 eV or more lies 2.90 eV higher.", "Some polarisation reaches 1 per μm at 4.14 eV, and each has done so by 5.89 eV. But they don't all reach it at once until 6.19 eV.", "Up to 11 eV, the mean ε₂, smoothed by 0.1 eV, has peaks of 0.28 at 5.1 eV, 0.39 at 6.4 eV, 4.4 at 7.2 eV and 3.3 at 7.7 eV.", "The shift exceeds the gap that it corrects, so the strength of the absorption near the edge is uncertain. Where that absorption is strong, the index is uncertain too, even at long wavelengths. In a magnet one shift for all transitions is crude, and those within an ion's own shell, which colour many such crystals, are missing.", "The remaining notes are on the crystal's structure and ground state.", "Its volume ends 5% smaller than in the measured structure from which it began. The calculation leaves out thermal and zero-point expansion.", "The magnetic order is undecided, since the lowest states are too close to rank with confidence. The spins lie 7.0 Å or more apart and hardly couple, so they would be paramagnetic at all but the lowest temperatures."]}, "run_times": {"this_property": ["HSE06 single point with band energies (70 atoms, 15 k-points, bands at 8 k-points, spin-polarised): 1.7 min on 32 vCPUs (Intel Xeon).", "r²SCAN+rVV10 single point with independent-particle optics (70 atoms, 64 k-points, 322 bands, k·p interpolation between the k-points, spin-polarised): 3.9 min on 16 vCPUs (Intel Xeon).", "r²SCAN+rVV10 single point with independent-particle optics (70 atoms, 64 k-points, 1 k-point for the optics, 101 empty bands, spin-polarised): 2.1 min on 16 vCPUs (Intel Xeon).", "Together these used 2.5 vCPU-hours."]}}